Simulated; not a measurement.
{"formula": "MnSbSe2I", "space_group": "C2/m", "property": "phonon spectrum", "method": {"name": "harmonic phonons by finite displacements in r²SCAN+rVV10", "program": "Our DFT code for the forces and phonopy 4.13 for the interpolation, with our own scripts for the force constants and sums", "known_error": "In our tests of r²SCAN, 11 of 136 crystals with a measured structure had an imaginary mode, and in 7 crystals whose lowest mode was at 20i to 73i cm⁻¹, VASP's lay within 9 cm⁻¹ of it."}, "notes": ["The force constants are from frozen waves at 8 distinct wavevectors, on a superlattice that is at least 8 Å across.", "Its magnetic state has less symmetry than its space group, as has any distortion that comes with it, which can split modes, and where it makes two kinds of one named point, the softer is listed.", "The LO–TO splitting is from Born charges and ε∞ found by perturbation theory in our DFT code with PBEsol+U, on the crystal as relaxed in PBEsol+U, with a U of 3.9 eV on Mn, so the longitudinal modes and the highest frequency are less sure than the rest.", "The optical frequencies at Γ are without the shift of the longitudinal modes.", "Wavevectors q are in the reciprocal axes of the conventional cell.", "The values leave out spin–orbit coupling.", "The remaining notes are on the crystal's structure and ground state.", "Without a U, the gap in r²SCAN+rVV10 of a compound with moments on an open d shell can be several times too narrow.", "With spin–orbit coupling a gap in r²SCAN+rVV10 is usually too narrow, so it needn't be nearer the real one than the gap without.", "r²SCAN+rVV10 can choose the wrong magnetic order, or give one to a crystal that really has none."], "caution": "Some of these results are doubtful; see the notes after them.", "structure": {"cell": {"a": 13.299, "b": 4.03, "c": 10.064, "beta": 91.69}, "sites": [["Mn", "2a", 0, 0, 0], ["Mn", "2c", 0, 0, 0.5], ["Sb", "4i", 0.2938, 0, 0.1849], ["Se", "4i", 0.072, 0, 0.7581], ["Se", "4i", 0.3626, 0, 0.9445], ["I", "4i", 0.3642, 0, 0.5745]], "relaxed_in": "r²SCAN+rVV10", "starting_structure": "a measured one from the Crystallography Open Database"}, "values": {"has_imaginary_modes": null, "highest_frequency_cm-1": 227, "optical_frequencies_at_gamma_cm-1": [40, 42, 46, 60, 63, 74, 76, 78, 80, 84, 93, 110, 112, 114, 119, 120, 145, 145, 148, 155, 162, 170, 181, 191, 205, 209, 219], "highest_longitudinal_frequency_at_gamma_cm-1": 227, "frequencies_at_zone_boundary_cm-1": {"q = (0, 0, 1/2)": [25, 27, 33, 34, 42, 43, 53, 63, 66, 75, 80, 84, 85, 106, 110, 112, 115, 119, 133, 140, 144, 146, 148, 166, 174, 181, 198, 209, 210, 226], "q = (1, 0, 1/2)": [32, 36, 37, 42, 50, 50, 58, 68, 69, 71, 75, 77, 86, 89, 106, 111, 124, 128, 131, 141, 141, 149, 149, 168, 183, 188, 194, 209, 211, 221], "q = (1, 0, 0)": [35, 36, 43, 44, 46, 48, 51, 59, 68, 72, 76, 77, 79, 89, 106, 107, 127, 131, 137, 140, 149, 150, 155, 164, 179, 189, 198, 208, 212, 220], "q = (1/2, 1/2, 1/2)": [46, 47, 56, 59, 64, 69, 71, 72, 76, 78, 83, 85, 100, 104, 112, 112, 121, 122, 133, 144, 150, 151, 157, 166, 170, 171, 178, 200, 210, 211], "q = (1/2, 1/2, 0)": [50, 51, 54, 59, 60, 64, 69, 74, 76, 82, 84, 86, 93, 106, 112, 113, 116, 119, 141, 149, 150, 153, 158, 159, 170, 170, 178, 200, 209, 210]}, "dispersion_cm-1": {"(ζ, 0, 0)": {"ζ = 0": [0, 0, 0, 40, 42, 49, 60, 63, 74, 76, 79, 79, 85, 101, 110, 112, 114, 120, 142, 145, 145, 149, 159, 162, 176, 191, 196, 206, 209, 220], "ζ = 1/2*": [22, 28, 36, 39, 44, 46, 58, 62, 67, 74, 74, 77, 85, 97, 106, 111, 122, 124, 141, 143, 148, 149, 156, 165, 176, 191, 197, 207, 211, 220], "ζ = 1": [35, 36, 43, 44, 46, 48, 51, 59, 68, 72, 76, 77, 79, 89, 106, 107, 127, 131, 137, 140, 149, 150, 155, 164, 179, 189, 198, 208, 212, 220]}, "(0, ζ, 0)": {"ζ = 0": [0, 0, 0, 40, 47, 47, 60, 63, 74, 78, 79, 83, 85, 93, 110, 114, 119, 120, 137, 145, 148, 155, 162, 170, 181, 191, 191, 205, 209, 219], "ζ = 1/2*": [49, 52, 56, 57, 63, 63, 69, 73, 77, 83, 86, 86, 88, 103, 106, 115, 121, 127, 133, 150, 152, 153, 156, 163, 167, 171, 179, 200, 210, 210], "ζ = 1": [35, 36, 43, 44, 46, 48, 51, 59, 68, 72, 76, 77, 79, 89, 106, 107, 127, 131, 137, 140, 149, 150, 155, 164, 179, 189, 198, 208, 212, 220]}, "(0, 0, ζ)": {"ζ = 0": [0, 0, 0, 40, 42, 47, 60, 72, 74, 76, 79, 79, 85, 103, 110, 112, 114, 119, 120, 145, 145, 149, 159, 162, 175, 182, 191, 209, 212, 225], "ζ = 1/4*": [16, 16, 25, 37, 43, 43, 59, 67, 70, 75, 80, 81, 85, 105, 110, 112, 116, 117, 124, 144, 146, 149, 151, 165, 174, 181, 195, 209, 211, 226], "ζ = 1/2": [25, 27, 33, 34, 42, 43, 53, 63, 66, 75, 80, 84, 85, 106, 110, 112, 115, 119, 133, 140, 144, 146, 148, 166, 174, 181, 198, 209, 210, 226]}}, "density_of_states": {"bin_width_cm-1": 20, "percent_of_modes": [1, 4, 13, 15, 10, 11, 8, 12, 11, 4, 9, 0], "percent_imaginary": 0.6}, "mean_frequency_cm-1": null, "zero_point_energy_meV_per_atom": null, "vibrational_entropy_J_per_K_mol_atoms": null, "isochoric_heat_capacity_J_per_K_mol_atoms": null}, "ground_state": {"method": "r²SCAN+rVV10", "program": "our DFT code", "energy_above_hull_meV_per_atom": 0, "magnetic_order": "antiferromagnetic"}, "notes_on_the_results": {"notes": ["It isn't settled whether any mode is imaginary. Although no mode is imaginary at the wavevectors that were calculated, the interpolation makes 0.6% of the modes between them imaginary, down to 30i cm⁻¹. Calculated directly at q = (1/5, 1/5, 0), where it gave 30i, the lowest mode is 31 cm⁻¹.", "The zone's boundary is listed only where a wave doubles the cell. The softest mode there has 51% of its kinetic energy on Sb and 40% on Se, and moves the atoms mostly along b. Sb moves furthest.", "The sums over the modes don't count as values, since they need every mode to be real, which is in doubt. With every imaginary mode, which is 0.6% of all, taken as a real one of the same size, the sums over the zone give a mean frequency of 115 cm⁻¹, a zero-point energy of 21.4 meV per atom, and at 298 K an entropy of 43.4 and a heat capacity of 24.2 J/(K·mol of atoms).", "The forces are those of its calculated antiferromagnetic order at 0 K.", "The dispersion's lines are in the reciprocal axes of the conventional cell, and run from Γ up to the wave that doubles the primitive cell. A point with * is interpolated, which is least sure for the lowest branches, and can make a real mode imaginary. At ζ = 0 the longitudinal modes have their shift for that direction. On a superlattice under 10 Å across, a low mode with * can be off by half or more, as one was in our test of HfVGe. The moments make some equivalent directions unlike. Each line is only one of those, and its indices don't say which. Here the interpolation may well make the lowest modes too soft.", "The remaining notes are on the crystal's structure and ground state.", "The ground state's band edges weren't searched for again with spin–orbit coupling, so its gap with that may be too wide."]}, "run_times": {"this_property": ["Our DFT code, r²SCAN+rVV10 single point, 169 runs (spin-polarised): from 17 s (20 atoms, 48 k-points) to 4.3 min (100 atoms, 15 k-points) on 16 vCPUs (AMD EPYC), summing to 2.9 h.", "Our DFT code, PBEsol+U single point (20 atoms, 24 k-points, spin-polarised): 10 s on 16 vCPUs (AMD EPYC).", "Our DFT code, PBEsol+U relaxation, 2 runs (20 atoms, spin-polarised): 29 s (80 k-points, 2 steps) and 31 s (24 k-points, 9 steps) on 16 vCPUs (AMD EPYC).", "Our DFT code, PBEsol+U single point with band energies, 3 runs (20 atoms, 80 k-points, spin-polarised): from 30 s (bands at 15 k-points) to 73 s (bands at 107 k-points) on 16 vCPUs (AMD EPYC), summing to 2.6 min.", "Our DFT code, PBEsol+U DFPT permittivity and Born charges with their ground state (20 atoms, 48 k-points, further k-points of its own for the field's response, spin-polarised): 6.2 min on 16 vCPUs (AMD EPYC).", "phonopy, phonon spectrum and thermal properties from given force constants (10 atoms): 3 s on 4 vCPUs (Intel Xeon).", "phonopy, phonon density of states from given force constants (10 atoms): 2 s on 4 vCPUs (Intel Xeon).", "phonopy, phonon dispersion from given force constants (10 atoms): 2 s on 4 vCPUs (Intel Xeon).", "Together these used 49 vCPU-hours."]}}